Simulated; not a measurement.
{"formula": "NaSn4(PO4)3", "space_group": "R3c", "property": "electric field gradients and quadrupole couplings", "method": {"name": "r²SCAN", "program": "dft", "known_error": "In our tests on 74 crystals, 83 quadrupole couplings of various elements lay typically 10% from the measured ones, and within 25% four times in five, though small ones can be far off."}, "notes": ["The gradients are for atoms at rest. Vzz is the tensor's principal value of largest size. A coupling is the size of eQVzz/h, for the isotope's tabulated quadrupole moment Q (Stone, IAEA, INDC(NDS)-0833, 2021). A site's number counts its element's sites in the structure's order.", "Spin–orbit coupling is left out, which can move the gradients at and beside Sn. In our tests it moved some heavy elements' by next to nothing, and Bi's in Bi₂Se₃ by over half.", "The remaining notes are on the crystal's structure and ground state.", "The gap in r²SCAN is typically 20 to 30% too narrow, by our tests."], "values": {"sites": {"Na": {"Vzz_1e21_V_per_m2": 0.55, "asymmetry": 0.0, "Vzz_axis": "along c", "isotope": "23Na", "quadrupole_coupling_size_MHz": 1.39, "highest_NQR_line_MHz": 0.697}, "Sn1": {"Vzz_1e21_V_per_m2": -29.3, "asymmetry": 0.0}, "Sn2": {"Vzz_1e21_V_per_m2": -26.9, "asymmetry": 0.06}, "P": {"Vzz_1e21_V_per_m2": -0.35, "asymmetry": 0.72}, "O1": {"Vzz_1e21_V_per_m2": 9.0, "asymmetry": 0.54, "isotope": "17O", "quadrupole_coupling_size_MHz": 5.57, "highest_NQR_line_MHz": 1.59}, "O2": {"Vzz_1e21_V_per_m2": 9.78, "asymmetry": 0.41, "isotope": "17O", "quadrupole_coupling_size_MHz": 6.06, "highest_NQR_line_MHz": 1.76}, "O3": {"Vzz_1e21_V_per_m2": 9.08, "asymmetry": 0.52, "isotope": "17O", "quadrupole_coupling_size_MHz": 5.62, "highest_NQR_line_MHz": 1.61}, "O4": {"Vzz_1e21_V_per_m2": 9.61, "asymmetry": 0.35, "isotope": "17O", "quadrupole_coupling_size_MHz": 5.95, "highest_NQR_line_MHz": 1.74}}}, "structure": {"cell": {"a": 9.649, "c": 24.315}, "sites": [["Na", "6a", 0, 0, 0.0028], ["Sn", "6a", 0, 0, 0.1489], ["Sn", "18b", 0.1382, 0.406, 0.4479], ["P", "18b", 0.005, 0.4553, 0.2421], ["O", "18b", 0.0228, 0.4821, 0.6865], ["O", "18b", 0.0453, 0.4371, 0.5662], ["O", "18b", 0.1491, 0.4019, 0.1183], ["O", "18b", 0.1718, 0.4901, 0.2612]], "relaxed_in": "r²SCAN", "starting_structure": "a measured one from the Crystallography Open Database"}, "ground_state": {"method": "r²SCAN", "program": "dft", "energy_above_hull_meV_per_atom": 0, "magnetic_order": "none"}, "run_times": {"this_property": ["r²SCAN single point with electric field gradients (40 atoms, 4×4×4 k-mesh): 16 s on 16 vCPUs (AMD EPYC)."]}}